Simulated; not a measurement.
{"formula": "VMo2Ge", "space_group": "P4_2/mmc", "property": "orbital make-up of the electronic states", "method": {"name": "r²SCAN, with Löwdin's projections of the states", "program": "our DFT code", "known_error": "In our tests on 61 crystals, our DFT code and VASP agreed within 0.05 eV on a centre and 1 point on a share nine times in ten, but another choice of orbitals often changes a share by 10 to 60% of itself, and typically moves a centre by 0.1 eV, or by 0.3 for an early metal's d and 0.7 for a metal's p."}, "notes": ["Our DFT code projects the states on free atoms' orbitals, made orthogonal by Löwdin's method, and our own script averages over energy, so counts and shares are approximate.", "A shell's centre is the mean energy of the middle 80% of its filled states, over all its element's atoms, and its marks are the means around their 10% and 90% points. Its count includes its share of the bonds, so a formally empty shell has one too.", "Energies are from the Fermi level, and states are counted down to −17 eV. A shell may have gaps between its marks, so its centre is a mean and needn't be a level. Weight in a distant band can pull a mark far out, and the centre too.", "Densities of states are of both spins, and are converged to about 5%, except beside narrow peaks and in dips. Those at the Fermi level are averaged over about 0.1 eV, so beside a steep edge they take in its tail.", "The rest of the states lies in shells that aren't named, such as most elements' outer s, or in no orbital, as between the atoms. Most metals' empty p shells aren't projected on, so their neighbours' counts and shares take in part of that weight."], "caution": "The crystal's structure or ground state is in some doubt; see the notes after the results.", "structure": {"cell": {"a": 4.91, "c": 4.806}, "sites": [["V", "2e", 0, 0, 0.25], ["Mo", "4k", 0.2489, 0.5, 0.5], ["Ge", "2c", 0, 0.5, 0]], "relaxed_in": "r²SCAN", "starting_structure": "a calculated one from the Open Quantum Materials Database"}, "values": {"filled_shells": {"V 3d": {"electrons_per_atom": 4.0, "centre_eV": -1.83, "lower_mark_eV": -4.0, "upper_mark_eV": -0.5}, "Mo 4d": {"electrons_per_atom": 5.3, "centre_eV": -2.91, "lower_mark_eV": -5.4, "upper_mark_eV": -1.0}, "Ge 4s": {"electrons_per_atom": 1.3, "centre_eV": -10.13, "lower_mark_eV": -10.7, "upper_mark_eV": -6.7}, "Ge 4p": {"electrons_per_atom": 3.0, "centre_eV": -4.21, "lower_mark_eV": -5.9, "upper_mark_eV": -1.6}}, "states_at_the_fermi_level_per_eV_per_atom": 0.49, "mean_states_per_eV_per_atom_in_ranges_from_the_fermi_level": {"−1.5 to 0 eV": 0.8, "−0.3 to 0 eV": 0.43, "0 to 0.3 eV": 0.5, "0 to 1.5 eV": 0.69}, "shares_at_the_fermi_level_percent": {"Mo 4d": 49, "V 3d": 42, "Ge 4p": 5, "Ge 4s": 1, "the rest": 4}, "states_at_the_fermi_level_per_eV_per_atom_of_its_element": {"V 3d": 0.82, "Mo 4d": 0.48, "Ge 4s": 0.01, "Ge 4p": 0.089}}, "ground_state": {"method": "r²SCAN", "program": "our DFT code", "energy_above_hull_meV_per_atom": 25, "magnetic_order": "antiferromagnetic", "kind_of_order_is_decided_in_this_method": false}, "notes_on_the_results": {"notes": ["Within 1.5 eV of the Fermi level the density of states, per eV and atom and averaged over about 0.1 eV, is highest (1.38) at −1.10 eV. Within 1.5 eV of the Fermi level it is lowest (0.35) at −0.50 eV.", "The remaining notes are on the crystal's structure and ground state.", "The magnetic order is undecided, since the lowest states are too close to rank with confidence. Only some starts reach its moments, and DFT often gives such a metal moments that the real one lacks, so this one's may not be real."]}, "run_times": {"this_property": ["Our DFT code, r²SCAN single point with density of states (16 atoms, 200 k-points, 1,400-point k-mesh for the density of states, spin-polarised): 63 s on 16 vCPUs (AMD EPYC)."]}}